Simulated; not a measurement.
{"formula": "Cs3Pu3SbS8", "space_group": "R-3m", "property": "plasma frequency and Fermi velocity", "method": {"name": "r²SCAN+rVV10", "program": "The DFT code and BoltzTraP2 26.3.1", "known_error": "In our tests on 28 metals, its plasma frequencies missed the measured ones by 13% in the median and were mostly too high, most of all in the magnets Fe and FeSn, at 1.7 and 2.6 times the measured."}, "notes": ["BoltzTraP2 interpolated the bands from 165 irreducible k-points. The sums over the Fermi surface are at 300 K, without spin–orbit coupling. The plasma frequency is Drude's, unscreened. All electrons are taken to have one mean free path λ, which isn't calculated. Correlations that make electrons heavier are left out.", "In reality an actinide's 5f bands are much changed by spin–orbit coupling and by correlation, which are left out, so these figures are only a rough guide wherever those bands reach the Fermi level.", "These are the figures of the magnetic order that is given, and can change much with that order.", "The remaining notes are on the crystal's structure and ground state.", "A partly filled 5f shell has several states in r²SCAN, and a calculation can end in one that is up to 0.1 eV per atom above the lowest, with another gap and another ranking of the magnetic orders.", "r²SCAN+rVV10 can give a metal moments that are too large, or that the real one lacks, and can choose the wrong order."], "caution": "Some of these results are doubtful; see the notes after them.", "values": {"plasma_frequency_eV": 0.28, "rms_fermi_velocity_1e5_m_per_s": 0.35, "resistivity_times_mean_free_path_1e-16_ohm_m2": 302, "lowest_plasma_frequency_eV": 0.06, "highest_plasma_frequency_eV": 0.34, "resistivity_times_mean_free_path_along_best_axis_1e-16_ohm_m2": 215, "resistivity_times_mean_free_path_along_worst_axis_1e-16_ohm_m2": null, "spin_polarisation_of_current_percent": 100}, "structure": {"cell": {"a": 8.18, "c": 24.177}, "sites": [["Cs", "9d", 0.5, 0, 0.5], ["Pu", "9e", 0.5, 0, 0], ["Sb", "3a", 0, 0, 0], ["S", "6c", 0, 0, 0.2723], ["S", "18h", 0.1671, 0.8329, 0.6075]], "relaxed_in": "r²SCAN+rVV10", "starting_structure": "a calculated one from the Alexandria database"}, "ground_state": {"method": "r²SCAN+rVV10", "program": "dft", "energy_above_hull_meV_per_atom": 23, "magnetic_order": "ferromagnetic", "kind_of_order_is_decided_in_this_method": false}, "notes_on_the_results": {"notes": ["The plasma frequency is 0.34 eV in the ab plane and 0.06 along c, with a root mean square of 0.28.", "The resistivity times λ is 215 × 10⁻¹⁶ Ω m² in the ab plane and 1600 along c, with a harmonic mean of 302. A product of over 999 isn't given as a value, since it is only rough, and the k-mesh's noise can make it far too low.", "The mean plasma frequency is 0.28 eV for the majority spin and 0.00 eV for the minority spin, which add in squares. In these sums the two spins have 0.76 and 0.00 states per eV and atom. With one relaxation time, the current's spin polarisation is 100%, in favour of the majority spin.", "A plasma frequency under 0.2 eV may be mostly the k-mesh's noise.", "The remaining notes are on the crystal's structure and ground state.", "The ground state's moments on plutonium are the spins alone, without the orbital moments that spin–orbit coupling brings. The real moments on plutonium, and their order, may be quite different, or they may vanish.", "The magnetic order is undecided, since the lowest states are too close to rank with confidence.", "The ground state's Fermi level lies less than 0.1 eV below a gap of about 0.4 eV, with 1 hole between them for every 15 atoms. r²SCAN puts the filled 5f levels of plutonium too high and the empty ones too low, which can close a gap, and then makes its magnetic order unreliable."]}, "run_times": {"this_property": ["r²SCAN+rVV10 single point with band energies, 5 runs (15 atoms, 200 k-points, spin-polarised): from 97 s (bands at 28 k-points) to 3.3 min (bands at 320 k-points) on 16 vCPUs (Intel Xeon), summing to 12 min.", "BoltzTraP2, band interpolation and Boltzmann transport, 3 runs (15 atoms, 6 bands): from 2 s (28 irreducible k-points) to 2 s (165 irreducible k-points) on 4 vCPUs (AMD EPYC), summing to 6 s.", "Together these used 3.3 vCPU-hours."]}}